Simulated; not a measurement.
{"formula": "CsRb2K2ReO6", "space_group": "C2/m", "property": "band gap", "method": {"name": "HSE06, without phonons or spin–orbit coupling, but for the values that name the coupling", "program": "dft", "known_error": "In our tests on 25 oxides of early transition metals to which it gave 2 to 4 eV, HSE06 missed the measured gap, mostly an edge of absorption, by 0.4 eV on average, and was usually too wide."}, "notes": ["The change that spin–orbit coupling makes to the gap is from HSE06 made self-consistent with it.", "Coordinates of k are in the reciprocal axes of the conventional cell."], "structure": {"cell": {"a": 6.481, "b": 10.991, "c": 6.476, "beta": 107.17}, "sites": [["Cs", "2a", 0, 0, 0], ["Rb", "4g", 0, 0.3324, 0], ["K", "4h", 0, 0.1661, 0.5], ["Re", "2d", 0, 0.5, 0.5], ["O", "4i", 0.3188, 0, 0.684], ["O", "8j", 0.1747, 0.3777, 0.6736]], "relaxed_in": "r²SCAN", "starting_structure": "a calculated one from the Open Quantum Materials Database"}, "values": {"band_gap_eV": 3.66, "gap_type": "indirect", "valence_top_at": "zone-boundary point k = (0.5, 0.5, 0)", "conduction_bottom_at": "zone-boundary point k = (0.5, 0.5, −0.5)", "least_direct_gap_eV": 3.73, "least_direct_gap_at": "zone-boundary point k = (0.5, 0.5, −0.5)", "band_gap_with_spin_orbit_eV": 3.6, "least_direct_gap_with_spin_orbit_eV": 3.68}, "ground_state": {"method": "r²SCAN", "program": "dft", "energy_above_hull_meV_per_atom": 9, "band_gap_eV": 2.7, "band_gap_with_spin_orbit_eV": 2.64, "magnetic_order": "none"}, "run_times": {"this_property": ["HSE06 single point with band energies, 2 runs (12 atoms): 21 s (45 k-points, bands at 6 k-points) and 27 s (3×3×3 k-mesh, bands at 2 k-points) on 16 vCPUs (Intel Xeon).", "HSE06+SOC single point with band energies (12 atoms, 3×3×3 k-mesh, bands at 2 k-points): 71 s on 16 vCPUs (Intel Xeon).", "Together these used 32 vCPU-minutes."]}}